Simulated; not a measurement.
{"material": "amorphous Zn₃₆Sn₃₀Ga₂₉In₅ oxide", "nominal_atomic_percent": {"Ga": 11.74, "In": 2.02, "O": 59.51, "Sn": 12.15, "Zn": 14.57}, "how_its_cells_were_made": "The learned potential PET-MAD-S 1.6 cooled 6 melts of about 102 atoms (starting temperature 3400 to 3900 K) at 75 to 85 K/ps, with its pressure corrected to DFT's, to 45% of their starting temperature, and then to 300 K in a few ps. VASP, in r²SCAN+rVV10 without spin, then relaxed each glass's atoms and volume at 0 K. Springs kept the hot anions from pairing. So fast a quench leaves more disorder than a real glass has, and the composition may really crystallise or unmix.", "cell": "Number 4 of 6. One cell's values scatter about the glass's.", "atoms_in_the_cell": {"Ga": 12, "In": 2, "O": 62, "Sn": 13, "Zn": 15}, "structure": {"method": "A learned potential's quench, last relaxed in r²SCAN+rVV10 by our DFT code.", "cubic_cell_side_angstrom": 10.813, "positions_angstrom": {"Ga": [[4.96, 4.91, 7.78], [1.88, 0.3, 4.83], [8.78, 0.35, 5.3], [3.07, 7.39, 4.56], [7.26, 3.13, 6.42], [4.09, 6.96, 10.02], [6.89, 7.41, 8.48], [1.11, 6.83, 7.24], [0.23, 5.58, 4.53], [7.82, 0.66, 8.39], [7.16, 10.6, 3.06], [2.09, 0.92, 8.2]], "In": [[5.3, 4.63, 1.51], [7.94, 3.81, 9.44]], "O": [[9.74, 2.91, 2.31], [8.5, 9.97, 9.15], [6.94, 9.9, 1.21], [0.43, 3.89, 5.15], [0.97, 3.37, 10.51], [1.99, 3.12, 2.42], [8.91, 10.7, 3.52], [6.87, 10.78, 5.11], [4.8, 8.55, 10.57], [8.69, 7.66, 1.7], [3.53, 1.23, 4.62], [6.52, 4.93, 6.51], [5.78, 2.77, 5.19], [10.57, 6.65, 5.94], [6.97, 3.7, 0.62], [10.42, 7.91, 10.57], [3.88, 4.67, 6.23], [8.2, 1.75, 9.96], [3.31, 4.25, 8.71], [6.86, 1.55, 2.56], [9.6, 9.48, 5.82], [9.14, 5.13, 10.57], [5.58, 0.73, 9.98], [8.5, 6.59, 7.95], [7.39, 7.65, 10.19], [3.6, 7.74, 2.43], [2.63, 7.36, 6.44], [5.23, 6.59, 8.59], [4.9, 6.98, 4.9], [5.93, 3.75, 8.88], [0.61, 5.49, 8.41], [0.98, 5.66, 1.0], [1.73, 10.62, 6.64], [8.55, 2.42, 5.16], [2.32, 7.13, 9.55], [1.84, 6.19, 3.88], [0.61, 8.64, 2.61], [3.71, 5.49, 0.32], [0.18, 1.26, 4.99], [2.95, 1.38, 9.95], [2.66, 9.26, 4.44], [9.89, 5.85, 3.13], [4.52, 2.56, 1.25], [6.0, 9.16, 3.44], [2.96, 9.77, 8.78], [0.55, 0.05, 9.09], [4.25, 10.35, 1.67], [4.74, 9.84, 6.29], [1.12, 2.46, 7.56], [3.76, 1.66, 7.39], [2.1, 9.65, 0.44], [7.06, 8.59, 7.1], [7.7, 7.46, 4.83], [9.82, 10.49, 0.79], [1.49, 0.35, 2.93], [8.79, 3.56, 7.54], [0.26, 8.31, 7.99], [9.3, 0.88, 7.15], [6.17, 6.58, 1.64], [4.16, 4.48, 3.26], [6.6, 1.53, 7.36], [6.94, 4.69, 3.48]], "Sn": [[8.92, 7.74, 6.36], [6.38, 1.76, 0.68], [10.64, 7.13, 1.72], [1.19, 8.93, 9.66], [5.11, 1.01, 5.94], [6.06, 8.65, 5.35], [2.49, 9.46, 2.43], [5.37, 4.85, 4.83], [8.51, 9.14, 0.16], [10.29, 2.63, 6.43], [3.9, 10.43, 10.47], [5.38, 8.46, 1.71], [1.91, 5.05, 9.92]], "Zn": [[2.41, 5.09, 2.39], [3.05, 9.17, 6.89], [0.41, 2.53, 3.46], [9.97, 0.85, 10.13], [9.9, 6.42, 9.26], [10.69, 10.19, 7.25], [2.62, 3.45, 6.93], [2.39, 2.4, 0.67], [8.08, 3.03, 3.28], [4.58, 2.37, 9.04], [10.5, 10.48, 2.58], [7.94, 6.36, 3.28], [10.41, 3.99, 0.96], [7.75, 6.18, 0.6], [3.74, 2.43, 3.15]]}}, "density": {"method": "The volume that VASP's r²SCAN+rVV10 gave after the learned potential's quench.", "known_error": "It was 4% from the measured density (root mean square) in 45 oxide glasses and dense films.", "g_per_cm3": 6.02}, "thermal_conductivity": {"method": "Calculated by the harmonic theory of Allen and Feldman, in r²SCAN+rVV10 without spin, by our plane-wave PAW DFT code. That relaxed the cell's atoms again at its volume, to 0.003 eV/Å, and found its force constants by perturbation theory, at 500 eV and Γ. They were interpolated to 4×4×4 wavevectors, with the long-ranged forces of the Born charges. A mode's diffusivity sums its couplings to the others by the heat flux, and we gave that sum's delta function a Gaussian's standard deviation of 1 meV, which is four spacings of the lower half of the modes. The modes have Bose–Einstein statistics, and the structure is frozen at every temperature. Anharmonicity, the long free paths of sound waves, any electrons' heat and a film's interfaces are left out.", "known_error": "It usually reads low, and it failed its check on films. For about 55 bulk oxide glasses at room temperature, it gave a median 0.8 of the measured value, and 0.65 to 1.1 for eight in ten. About a quarter of those were measured as diffusivities, which we multiplied by our own heat capacities. For 19 oxide and nitride films the median was 0.8 too, but that range was 0.5 to 1.6, and it predicted the changes between one laboratory's films no better than assuming none. In–Zn and In–Ga–Zn oxides read 0.45 to 0.75, and no oxide of Hf or Zr could be checked. Other temperatures are nearly unchecked, and the cold values can be much lower still, as Si₃N₄'s was at 100 K.", "at_300_k_w_per_m_k": 0.807, "along_x_y_and_z_at_300_k_w_per_m_k": [0.864, 0.701, 0.856], "by_temperature_w_per_m_k": {"100 K": 0.441, "150 K": 0.587, "200 K": 0.688, "250 K": 0.758, "300 K": 0.807, "400 K": 0.866, "500 K": 0.898, "600 K": 0.917}}, "dielectric_response": {"method": "Perturbation theory in r²SCAN+rVV10 by our DFT code, on a shifted 2×2×2 mesh, with the ions' part from the harmonic modes at Γ. One soft mode can dominate that part in a cell.", "known_error": "These weren't themselves checked against measurements. In 356 oxide cells both constants were a median 2% above those of a method in VASP, whose static constant erred by about 25% against measured oxides. That one was 1.6 to 1.8 times too high for five of nine films with much La or Zr, and only 0.4 to 0.6 of the four highest measured constants, those of Nb₂O₅, SrTa₂O₆, LaLuO₃ and a bismuth borate.", "electronic_dielectric_constant": 4.07, "static_dielectric_constant": 13.7, "mean_born_charges_e": {"Ga": 3.01, "In": 3.23, "O": -2.05, "Sn": 3.99, "Zn": 2.16}}, "run_times": ["r²SCAN+rVV10 relaxation, perturbation theory with a field and Allen–Feldman sums in our DFT code (104 atoms): 870 s on 16 vCPUs (AMD EPYC)."]}